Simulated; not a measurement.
{"formula": "Nb3SI6Br", "space_group": "P3m1", "property": "refractive index and optical absorption", "method": {"name": "r²SCAN+rVV10 by independent particles, moved to HSE06's gap, without excitons, local fields, phonons or spin–orbit coupling", "program": "dft", "known_error": "In our tests on 54 crystals with direct gaps over 1.2 eV, it missed the refractive index measured below the gap by 3% on average, while Abbe numbers were about a quarter too high, and absorption near the edge was often only half the measured."}, "notes": ["Local fields would lower the index and the absorption most for light polarised perpendicular to its layers. In our tests on four layered semiconductors, that index less the one within the layers was 0.2 to 0.6 too high, so a large birefringence may be half the real one, and a small one many times too small or of the wrong sign. If p, d or f levels of I form a band edge, spin–orbit coupling mixes them, which can brighten a weak or forbidden transition, though not one that parity forbids.", "The onsets share the error of HSE06's gap. We have no test on such crystals, and in our tests on other compounds of early transition metals HSE06 was usually wider than the measured gap, mostly an edge of absorption, by 0.4 to 1.0 eV."], "caution": "Some of these results are doubtful; see the notes after them.", "structure": {"cell": {"a": 7.52, "c": 6.791}, "sites": [["Nb", "3d", 0.1311, 0.8689, 0], ["S", "1a", 0, 0, 0.2489], ["I", "3d", 0.5023, 0.4977, 0.2333], ["I", "3d", 0.8304, 0.1696, 0.7256], ["Br", "1b", "1/3", "2/3", 0.8113]], "relaxed_in": "r²SCAN+rVV10", "starting_structure": "a calculated one, made by putting other elements into a structure from the Materials Project or the Crystallography Open Database and relaxing it with the learned potential PET-OMat"}, "values": {"refractive_index_at_long_wavelengths": 2.93, "electronic_permittivity": 8.57, "refractive_index_at_589_nm": 2.85, "refractive_index_at_589_nm_by_polarisation": {"across c": 3.08, "along c": 2.34}, "birefringence_at_long_wavelengths": 0.374, "birefringence_at_589_nm": 0.741, "abbe_number": null, "onset_of_direct_absorption_at_1_per_μm_eV": 1.32, "onset_above_band_gap_eV": 0.1, "onset_of_direct_absorption_at_10_per_μm_eV": 1.61, "direct_absorption_at_589_nm_per_μm": 6.9, "efficiency_of_an_ideal_solar_cell_0.5_μm_thick_by_direct_absorption_percent": 30.9}, "ground_state": {"method": "r²SCAN+rVV10", "program": "dft", "energy_above_hull_meV_per_atom": 18, "magnetic_order": "none"}, "notes_on_the_results": {"notes": ["Every transition is moved up by 0.56 eV, which makes the least direct gap 1.22 eV, as in HSE06. That is also its band gap.", "The transition across r²SCAN+rVV10's least direct gap, at Γ, is weak: its Kane energy 2|p|²/m is 0.08 eV, as a mean over polarisations (0.12 across c and 0.00 along c). That is summed over the 2 transitions within about 0.03 eV of the lowest. The first transition at that point whose mean Kane energy is 1 eV or more lies 1.47 eV higher.", "The polarisations' onsets lie close together: their spread, from where one reaches 1 per μm to where all do, is 0.07 eV.", "Up to 8 eV, the mean ε₂, smoothed by 0.1 eV, has peaks of 4.5 at 1.7 eV, 7.0 at 2.8 eV, 9.5 at 3.6 eV and 7.2 at 5.8 eV.", "Light of 589 nm lies above the direct gap, so the index there is the real part of a complex one, which we haven't tested and which can change fast with the wavelength. The mean index rises by 0.2063 from 656 to 486 nm, for an Abbe number of 9.0, which doesn't count, since the crystal absorbs at or near those wavelengths.", "Sunlight (AM1.5G) offers 39.2 mA/cm² above the band gap of 1.22 eV, of which a film 500 nm thick on a mirror, with no reflection at its front, absorbs 36.5. With only the radiative loss of a perfect absorber with that gap, a film's efficiency would be 30.9%.", "Spin–orbit coupling, which is left out, narrows the least direct gap by 0.10 eV, and may move the onsets by as much.", "The remaining notes are on the crystal's structure and ground state.", "At its size, the gap in r²SCAN+rVV10 is typically 20 to 40% too narrow, by our tests, and can be under half the real one."]}, "run_times": {"this_property": ["HSE06 single point (11 atoms, 48 k-points): 28 s on 16 vCPUs (Intel Xeon).", "r²SCAN+rVV10 single point with independent-particle optics (11 atoms, 150 k-points, 151 bands, k·p interpolation between the k-points): 2.5 min on 4 vCPUs (Intel Xeon).", "r²SCAN+rVV10 single point with independent-particle optics (11 atoms, 150 k-points, 1 k-point for the optics, 33 empty bands): 92 s on 4 vCPUs (Intel Xeon).", "Together these used 24 vCPU-minutes."]}}